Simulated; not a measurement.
{"formula": "Li2BaHfS4", "space_group": "I-42m", "property": "Bader charges", "method": {"name": "r²SCAN, with Bader's analysis of the density", "program": "our DFT code", "known_error": "In our tests on over 100 crystals, our DFT code's and VASP's mean charges of an element differed by 0.01 e in the median, and by about 0.3 e at most, in perchlorates, where our DFT code's match a calculation with all the electrons."}, "notes": ["A Bader charge is not an oxidation state: in a salt it's usually smaller, and in an alloy it also counts how the atoms share the space.", "Our own script averages the atoms' charges, and gives any maximum of the density on a bond between two like atoms of a non-metal or metalloid to those atoms.", "The values leave out spin–orbit coupling.", "The remaining notes are on the crystal's structure and ground state.", "The gap in r²SCAN is typically 20 to 30% too narrow, by our tests."], "structure": {"cell": {"a": 6.793, "c": 8.337}, "sites": [["Li", "4d", 0, 0.5, 0.25], ["Ba", "2a", 0, 0, 0], ["Hf", "2b", 0, 0, 0.5], ["S", "8i", 0.2018, 0.2018, 0.3324]], "relaxed_in": "r²SCAN", "starting_structure": "a calculated one from the Alexandria database"}, "values": {"mean_charges_e": {"Li": 0.9, "Ba": 1.52, "Hf": 2.16, "S": -1.37}, "mean_basin_volumes_Å3": {"Li": 4.1, "Ba": 26.9, "Hf": 14.3, "S": 35.7}}, "ground_state": {"method": "r²SCAN", "program": "our DFT code", "energy_above_hull_meV_per_atom": 71, "magnetic_order": "none"}, "run_times": {"this_property": ["Our DFT code, r²SCAN single point with Bader charges (8 atoms, 192 k-points): 21 s on 4 vCPUs (Intel Xeon)."]}}